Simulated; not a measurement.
{"fragment": "MoCl5", "formula": "MoCl5", "covered_by": "Cl*, 8 in the cell, or 7.2 a nm²", "face": "Mo(321)", "about": "Part of a network of reactions for the thermal atomic layer deposition of Mo on itself. The slab was cut from the crystal at rev-vdW-DF2's lattice (a = 3.149 Å), and is 8.2 Å thick, with its lowest 45% of atoms held. It has narrow (110) terraces, between close-packed steps. In rev-vdW-DF2's tests of this slab with Cl, CO and an adatom, a finer k-mesh than the energies' moved an energy of adsorption by up to 0.02 eV (0.9%), a wider cell (where the site was the same) by 0.010 eV (0.5%), and more held layers by 0.007 eV (0.4%), where the percentages are of those energies' mean size.", "method": "Plane-wave PAW DFT in our DFT code. rev-vdW-DF2 made the structures and vibrations, from starts that learned potentials proposed, and r²SCAN+rVV10, optB88-vdW and RPBE are single points on those structures. optB88-vdW is close kin to rev-vdW-DF2, so their agreement shows little. RPBE has no dispersion, so it binds large fragments too weakly, to the slab and to each other. A star marks what is adsorbed. Energies are electronic, with no zero-point energy unless they say so. PET-MAD ran with D3 dispersion. The slab is Mo66, with its lowest 30 atoms held, in a cell of 1.11 nm² by 25 Å, with a dipole correction. Its k-mesh is 2×2 shifted for structures and 3×3 for energies, which are extrapolated from a Gaussian smearing of 0.2 eV. Each energy had a search for lower electronic states. rev-vdW-DF2's also tested for a magnet, and the other methods have spin only where it found one. In a bond or a structure the slab's atoms are marked (s) and the layer's (l), and z is from the slab's highest atom under the layer alone. Atoms count as bonded within 1.22 times the sum of their covalent radii plus 0.1 Å, and hollows of different stacking aren't told apart. Wavenumbers are with the slab held still, so by the reduced mass the stretch of a bond to one of its atoms is too low, by up to about half where that atom is much the lighter. The layer is held still too, so the stretch of a heavy atom's bond to one of its light atoms can be several times too low. The layer's copies are spectators, and whatever the equation names is added to them. Every structure has that same count, which stay whole on the slab but are arranged anew, and its energy is taken against the layer alone, as its own search arranged it, which needn't be the lowest way. What is added can squeeze the spectators into the rest of a small cell, which can cost more than on a wide face at this coverage. Only a metal atom that is added, bare or in a complex, may bond to spectators, and not if one of its ligands is their like. Any other bond to one counts as another species, and so as another step. Whether such a layer would form, or last at a process's temperature, isn't tested here.", "the_layer_alone_in_rev-vdW-DF2": {"copies_by_their_bonds": {"Cl to 2 Mo": 5, "Cl to 3 Mo": 3}}, "known_errors": ["Against 9 binding energies of H, O and small molecules on Ru, Rh and Ir, derived from measurements, the mean absolute error was 0.33 eV (29% of the mean size) in rev-vdW-DF2, 0.49 (43%) in r²SCAN+rVV10, 0.33 (29%) in optB88-vdW and 0.29 (25%) in RPBE. In rev-vdW-DF2, all of them were too strong. RPBE's error is mostly that of NH₃ and two alkanes, which it binds too weakly or not at all. In rev-vdW-DF2, 7 differences between them of over 0.2 eV (0.61 on average) were 25% off, and 100% had the right sign. So rev-vdW-DF2 missed our pass mark (0.2 eV and 25%, with differences under 50% off and 85% right in sign). Trends between faces are barely tested. No measured case had a halogen, a precursor or a large ligand, or was on Mo or a compound.", "In all 26 whole reactions that were checked against tabulated enthalpies (of metal halides, carbonyls and RuO₄), all four methods put the way from the gaseous precursor to the film too far uphill, by a mean 1.6 to 1.9 eV a molecule (47% to 57% of the mean size). Their spread doesn't show this error, and how it's shared among the steps is unknown.", "That check is of clean faces. Among spectators only two values were checked, water's binding among O on Ru and CO's barrier to burning among O on Rh (with 0.44 of a layer, against the measured 0.5), and the mean absolute error was 0.18 eV (20% of the mean size) in rev-vdW-DF2, 0.33 (37%) in r²SCAN+rVV10, 0.18 (21%) in optB88-vdW and 0.27 (30%) in RPBE. These are too few for a pass.", "A lower arrangement may exist. A fragment that is no step's reactant has seldom had such a start.", "Of 161 random states and tops on covered faces, a search twice as long from another seed found one lower by over 0.1 eV for 29 (18%), by 1.12 eV at most, and only a higher one for 25. It found one for 1 of the 2 that had none.", "In 14 random cases with no spin in the narrower cells, VASP's r²SCAN+rVV10 gave the saddles' heights over their two ends within 0.008 eV of this program's on average (1.0% of their mean size), and 0.04 eV at worst."], "search": "The learned potential PET-MAD relaxed 56 starts, and then 32 changes to the lowest. The starts brought the free molecule down onto the layer or into a hole in it, or took its poses from the clean face, so a lower form may lie behind a barrier. One more had DFT's state on the clean face, held while the spectators settled. Some were set aside, as it bonded to a spectator (5 starts); it broke up (1 start). Another learned potential relaxed the lowest again. DFT relaxed 5 of the proposed structures.", "reaction": "MoCl5(g) → MoCl5*", "its_energy_eV": {"covered": {"rev-vdW-DF2": -2.94, "r²SCAN+rVV10": -3.22, "optB88-vdW": -2.57, "RPBE": 0.54, "range": "3.76 eV, 162% of their mean size (0.65 eV without RPBE)", "signs": "differ, but only by RPBE's"}, "clean": {"rev-vdW-DF2": -7.03, "r²SCAN+rVV10": -7.63, "optB88-vdW": -6.9, "RPBE": -4.84}}, "rise_from_the_clean_face_eV": {"rev-vdW-DF2": 4.09, "r²SCAN+rVV10": 4.41, "optB88-vdW": 4.33, "RPBE": 5.38, "range": "1.29 eV, 28% of their mean size (0.32 eV without RPBE)", "signs": "agree"}, "in_rev-vdW-DF2": {"bonded": "Mo to 5 Mo; Cl to 3 Mo (×2); Cl to 2 Mo; Cl to 1 Mo", "bonded_on_the_clean_face": "Mo to 4 Mo; Cl to 2 Mo (×4)", "bonds_to_the_slab_Å": {"Mo1–Mo(s)": [2.78, 2.9, 2.99, 3.02, 3.23], "Cl2–Mo(s)": [2.57, 2.61, 2.64], "Cl3–Mo(s)": [2.45, 2.46], "Cl4–Mo(s)": [2.47], "Cl5–Mo(s)": [2.54, 2.58, 2.61]}, "own_bonds_Å": {"Mo1–Cl2": 2.63, "Mo1–Cl3": 2.44, "Mo1–Cl4": 2.38, "Mo1–Cl5": 2.55, "Mo1–Cl6": 2.42}, "bader_charge_e": -1.56, "bader_charges_e": {"Mo1": 0.99, "Cl2": -0.55, "Cl3": -0.47, "Cl4": -0.51, "Cl5": -0.52, "Cl6": -0.5}, "work_function_eV": {"the_layer_alone": 5.08, "with_it": 5.42}, "wavenumbers_cm-1": "59 93 106 138 145 151 164 186 189 222 230 231 242 259 280 283 309 321", "to_the_nearest_spectators_Å": ["Cl3–Cl(l) 2.96", "Cl3–Cl(l) 3.00", "Cl5–Cl(l) 3.07"], "structure_Å": "Mo1 0.00 0.00 1.07; Cl2 -2.32 1.22 0.92; Cl3 -1.44 -1.73 2.02; Cl4 2.19 -0.79 1.56; Cl5 1.25 2.19 1.44; Cl6 -0.32 0.65 3.38; Mo(s) -0.62 -0.51 -1.72; Mo(s) 0.35 1.87 -0.96; Mo(s) 2.34 -0.03 -0.79; Mo(s) -2.54 -1.14 -0.08; Mo(s) -0.70 -2.99 0.05; Mo(s) -2.63 1.34 -1.66; Mo(s) -4.71 0.70 -0.09; Mo(s) 3.35 2.37 -0.10; Mo(s) 1.19 4.21 -0.11; Cl(l) 0.83 -3.62 1.83; Cl(l) -2.49 -4.43 1.23; Cl(l) 0.39 5.08 2.00"}, "doubts": ["Some of these results are doubtful; see the notes after them."], "notes_on_the_results": {"doubts": ["In rev-vdW-DF2 2 of 6 starts of MoCl5* on the clean face didn't stay as they were. The lowest of those became MoCl* + 4 Cl*, 2.03 eV below the given state, which may be short-lived.", "On PET-MAD 99 of 112 starts of MoCl5* on the clean face broke up, so it may split as it lands. Its state is only the lowest that stayed whole."]}, "run_times": ["a search for a fragment's layers with the learned potential PET-MAD (84 atoms): 1,745 s on 16 vCPUs (AMD EPYC).", "anneals by molecular dynamics, and relaxations with a learned potential, and not DFT (74 atoms): 164 s on one shared H100.", "relaxations with a learned potential, and not DFT, 2 runs (74 to 80 atoms): 1 to 2 s each on one shared H100.", "rev-vdW-DF2 relaxation of a slab in our DFT code, 10 runs (74 to 80 atoms): 88 to 307 s each on 16 vCPUs (AMD EPYC, Intel Xeon).", "rev-vdW-DF2 single point on a slab in our DFT code, with a search for lower electronic states, 7 runs (74 to 80 atoms): 23 to 2,345 s each on 16 vCPUs (AMD EPYC, Intel Xeon).", "a search for a fragment's poses with the learned potential PET-MAD (72 atoms): 1,555 s on 16 vCPUs (AMD EPYC).", "a search for a fragment's poses among spectators with the learned potential PET-MAD (80 atoms): 762 s on 16 vCPUs (Intel Xeon).", "a search for spectators' places around a held fragment with the learned potential PET-MAD (80 atoms): 77 s on 16 vCPUs (AMD EPYC).", "r²SCAN+rVV10 single point on a slab in our DFT code, with a search for lower electronic states, 4 runs (74 to 80 atoms): 186 to 3,501 s each on 16 vCPUs (AMD EPYC).", "optB88-vdW single point on a slab in our DFT code, with a search for lower electronic states, 4 runs (74 to 80 atoms): 67 to 360 s each on 16 vCPUs (AMD EPYC).", "RPBE single point on a slab in our DFT code, with a search for lower electronic states, 4 runs (74 to 80 atoms): 53 to 366 s each on 16 vCPUs (AMD EPYC).", "rev-vdW-DF2 force constants of an adsorbate by finite differences in our DFT code (80 atoms): 1,430 s on 16 vCPUs (Intel Xeon).", "rev-vdW-DF2 relaxation with a molecule's height held in our DFT code, with the learned potential PET-MAD choosing the steps, 2 runs (80 atoms): 298 to 1,477 s each on 16 vCPUs (AMD EPYC, Intel Xeon)."]}